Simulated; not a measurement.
{"formula": "ScRh4B4", "space_group": "P4_2/nmc", "property": "orbital make-up of the electronic states", "method": {"name": "r²SCAN, with Löwdin's projections of the states", "program": "our DFT code", "known_error": "In our tests on 61 crystals, our DFT code and VASP agreed within 0.05 eV on a centre and 1 point on a share nine times in ten, but another choice of orbitals often changes a share by 10 to 60% of itself, and typically moves a centre by 0.1 eV, or by 0.3 for an early metal's d and 0.7 for a metal's p."}, "notes": ["Our DFT code projects the states on free atoms' orbitals, made orthogonal by Löwdin's method, and our own script averages over energy, so counts and shares are approximate.", "A shell's centre is the mean energy of the middle 80% of its filled states, over all its element's atoms, and its marks are the means around their 10% and 90% points. Its count includes its share of the bonds, so a formally empty shell has one too.", "Energies are from the Fermi level, and states are counted down to −12 eV, or −17 for Sc 3d and B 2p. A shell may have gaps between its marks, so its centre is a mean and needn't be a level. Weight in a distant band can pull a mark far out, and the centre too.", "Densities of states are of both spins, and are converged to about 5%, except beside narrow peaks and in dips. Those at the Fermi level are averaged over about 0.1 eV, so beside a steep edge they take in its tail.", "The rest of the states lies in shells that aren't named, such as most elements' outer s, or in no orbital, as between the atoms. Most metals' empty p shells aren't projected on, so their neighbours' counts and shares take in part of that weight.", "The d shell of Sc is wide enough to take in part of the neighbours' states, so its weight in the filled states and at the Fermi level can be too high."], "structure": {"origin_choice": 2, "cell": {"a": 5.268, "c": 7.286}, "sites": [["Sc", "2a", 0.75, 0.25, 0.75], ["Rh", "8g", 0.25, 0.5016, 0.6009], ["B", "8g", 0.25, 0.0793, 0.8962]], "relaxed_in": "r²SCAN", "starting_structure": "a calculated one from the Alexandria database"}, "values": {"filled_shells": {"Sc 3d": {"electrons_per_atom": 1.6, "centre_eV": -2.71, "lower_mark_eV": -7.1, "upper_mark_eV": -0.3}, "Rh 4d": {"electrons_per_atom": 8.1, "centre_eV": -3.7, "lower_mark_eV": -6.7, "upper_mark_eV": -1.3}, "B 2p": {"electrons_per_atom": 2.5, "centre_eV": -4.93, "lower_mark_eV": -8.2, "upper_mark_eV": -1.4}}, "states_at_the_fermi_level_per_eV_per_atom": 0.48, "mean_states_per_eV_per_atom_in_ranges_from_the_fermi_level": {"−1.5 to 0 eV": 0.41, "−0.3 to 0 eV": 0.45, "0 to 0.3 eV": 0.39, "0 to 1.5 eV": 0.45}, "shares_at_the_fermi_level_percent": {"Rh 4d": 50, "B 2p": 23, "Sc 3d": 19, "the rest": 8}, "states_at_the_fermi_level_per_eV_per_atom_of_its_element": {"Sc 3d": 0.83, "Rh 4d": 0.53, "B 2p": 0.25}}, "ground_state": {"method": "r²SCAN", "program": "our DFT code", "energy_above_hull_meV_per_atom": 40, "magnetic_order": "none"}, "notes_on_the_results": {"notes": ["Within 1.5 eV of the Fermi level the density of states, per eV and atom and averaged over about 0.1 eV, is highest (0.89) at the lower end of that range. Within 1.5 eV of the Fermi level it is lowest (0.24) at −0.90 eV."]}, "run_times": {"this_property": ["Our DFT code, r²SCAN single point with density of states (18 atoms, 245 k-points, 1,521-point k-mesh for the density of states): 22 s on 16 vCPUs (AMD EPYC)."]}}